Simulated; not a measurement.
{"formula": "Cs2AcScSe4", "space_group": "P2/m", "property": "refractive index and optical absorption", "method": {"name": "r²SCAN+rVV10 by independent particles, moved to HSE06's gap, without excitons, local fields, phonons or spin–orbit coupling", "program": "dft", "known_error": "In our tests on 54 crystals with direct gaps over 1.2 eV, it missed the refractive index measured below the gap by 3% on average, while Abbe numbers were about a quarter too high, and absorption near the edge was often only half the measured."}, "notes": ["The onsets share the error of HSE06's gap. In our tests on 150 semiconductors to which it gave 1 to 4 eV, HSE06 missed the measured gap by 0.3 eV on average, and was up to about 1 eV too narrow in ionic ones.", "The remaining notes are on the crystal's structure and ground state.", "The gap in r²SCAN+rVV10 is typically 20 to 30% too narrow, by our tests.", "With spin–orbit coupling a gap in r²SCAN+rVV10 is usually too narrow, so it needn't be nearer the real one than the gap without."], "caution": "Some of these results are doubtful; see the notes after them.", "values": {"refractive_index_at_long_wavelengths": 2.3, "electronic_permittivity": 5.27, "refractive_index_at_589_nm": 2.48, "refractive_index_at_589_nm_by_polarisation": {"perpendicular to the ab plane": 2.38, "along b": 2.51, "along a": 2.54}, "birefringence_at_long_wavelengths": 0.101, "birefringence_at_589_nm": 0.161, "abbe_number": null, "onset_of_direct_absorption_at_1_per_μm_eV": 2.77, "onset_above_band_gap_eV": 0.27, "onset_of_direct_absorption_at_10_per_μm_eV": 3.15, "direct_absorption_at_589_nm_per_μm": 0, "efficiency_of_an_ideal_solar_cell_0.5_μm_thick_by_direct_absorption_percent": 7.0}, "structure": {"cell": {"a": 7.489, "b": 4.311, "c": 8.674, "beta": 106.5}, "sites": [["Cs", "1a", 0, 0, 0], ["Cs", "1e", 0.5, 0.5, 0], ["Sc", "1f", 0, 0.5, 0.5], ["Ac", "1g", 0.5, 0, 0.5], ["Se", "2m", 0.2021, 0, 0.6818], ["Se", "2n", 0.2383, 0.5, 0.3077]], "relaxed_in": "r²SCAN+rVV10", "starting_structure": "a calculated one from the Alexandria database"}, "ground_state": {"method": "r²SCAN+rVV10", "program": "dft", "energy_above_hull_meV_per_atom": 59, "magnetic_order": "none"}, "notes_on_the_results": {"notes": ["Every transition is moved up by 0.56 eV, which makes the least direct gap 2.50 eV, as in HSE06. That is also its band gap.", "The transition across r²SCAN+rVV10's least direct gap, at Γ, is weak: its Kane energy 2|p|²/m is 0.02 eV, as a mean over polarisations. The first transition at that point whose mean Kane energy is 1 eV or more lies 0.80 eV higher.", "Some polarisation reaches 1 per μm at 2.74 eV, and at 2.89 eV all of them do, a spread of 0.15 eV. The first polarisation lies along b and the last along c, 90° apart.", "Up to 10 eV, the mean ε₂, smoothed by 0.1 eV, has peaks of 5.5 at 3.5 eV, 5.0 at 4.6 eV and 6.6 at 7.3 eV.", "The mean index rises by 0.1919 from 656 to 486 nm, for an Abbe number of 7.7, which doesn't count, since the crystal absorbs at or near those wavelengths.", "Sunlight (AM1.5G) offers 6.1 mA/cm² above the band gap of 2.50 eV, of which a film 500 nm thick on a mirror, with no reflection at its front, absorbs 3.5. With only the radiative loss of a perfect absorber with that gap, a film's efficiency would be 7.0%.", "Spin–orbit coupling, which is left out, narrows the least direct gap by 0.14 eV, and may move the onsets by as much."]}, "run_times": {"this_property": ["HSE06 single point with band energies (8 atoms, 48 k-points, bands at 5 k-points): 33 s on 16 vCPUs (Intel Xeon).", "r²SCAN+rVV10 single point with independent-particle optics, 2 runs (8 atoms, 72 k-points): 66 s (1 k-point for the optics, 34 empty bands) and 15 min (64 empty bands, k·p interpolation between the k-points) on 4 vCPUs (Intel Xeon).", "Together these used 72 vCPU-minutes."]}}